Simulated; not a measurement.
{"material": "amorphous Sc₂O₃ on Ga₂AsP", "family": "amorphous insulators on silicon, germanium and other cubic channels", "design": {"channel": "Ga2AsP", "host": "Sc", "guest": null, "share": 0.3, "nitrogen": 0}, "what": "one periodic stack of amorphous Sc₂O₃ and Ga₂AsP(001), with two interfaces", "formula": "Ga48Sc52As20O90P20", "method": "A stack is periodic, with two abrupt interfaces on Ga₂AsP(001), and has no native oxide, interlayer, hydrogen or fixed charge. Both of the channel's faces end in Ga. The insulator has just enough extra anions to take the electrons of the faces' cut bonds. The channel is an unstrained, ordered cell of eight atoms, and not a random alloy. The insulator was melted and quenched between the faces by the learned potential PET-MAD, with every mass set to 25 u, under restraints that keep the channel whole, its back bonds free of anions, the anions apart and the film unpolarised. Then r²SCAN relaxed it for up to about eight steps at one k-point, with the channel's inner planes held, and lined up the two sides by the potentials at their atoms. The insulator's edges are medians over 6 cells of the glass alone, which PET-MAD quenched and r²SCAN relaxed. They are from PBE0 with 1/ε∞ of exact exchange, in one snapshot of PET-MAD's zero-point and 300 K vibrations. The channel's edges are HSE06's at r²SCAN's lattice, with the valence edge raised as spin–orbit coupling raises r²SCAN's. The code is our DFT code, but for the channel's lattice and spin–orbit shift and the glass's ε∞, which are VASP's.", "check_against_measurements": {"summary": "This method failed its check, against internal photoemission from one group on 12 channels and photoemission from seven groups on silicon. Between channels, a change in the insulator's conduction edge over the channel's valence edge was 0.68 eV off (root mean square), where 0.5 was allowed and predicting no change gives 0.70. A change of insulator was 0.69 eV off for electrons, against 0.64, and 0.87 for holes, against 0.92. Without silica, both were about twice as far off as predicting no change. Against internal photoemission, the conduction edges of insulators other than silica lay 0.5 eV too low on silicon, on average, and 0.5 eV too high on germanium. Barriers for holes were 0.7 eV too high on average, and Al₂O₃'s and HfO₂'s on silicon 0.9 to 2.3 eV too high. Nine of the alloy channels weren't compared, SiGe among them. The channel's gap, which the barrier for electrons subtracts, is unchecked, as are the density, the permittivity and the bonds.", "properties": {}}, "caveats": ["The potential feels no long-range field, and it sets where the ions near the interface end up, and so the interface's dipole. Melting eight pairs again in r²SCAN moved their mean barriers by up to 0.7 eV, and the standard errors leave that out.", "A stack has a gap if r²SCAN gives it over 0.3 eV at its one k-point. The others are averaged in, and the mean is unsound if they are the majority.", "By our own rule, a cell is partly crystallised if its cations' strongest Bragg peak is over half a perfect crystal's. Glassy ones have 0.15 to 0.4 of it, and some lie between.", "The hybrid's gaps of these glasses can miss those of real films by about 2 eV either way. Silica's is 9.9 eV against a measured 8.9 (Afanas'ev and Stesmans, 2000)."], "this_stack": {"electron_barrier_ev": 1.592, "hole_barrier_ev": 2.37, "r2scan_gap_at_one_k_point_ev": 1.888}, "mean_of_all_stacks": {"electron_barrier_ev": 1.44, "hole_barrier_ev": 2.522, "percent_with_a_gap": 100.0}, "partly_crystallised": false, "strongest_bragg_peak_of_the_cations": 0.345, "mean_atom_of_the_channel_faces": {"bonds_to_insulator_anions": 1.938, "bonds_to_insulator_cations": 0.062, "bonds_along_the_face": 0.0, "share_with_under_four_bonds": 0.062}, "largest_force_left_ev_angstrom": 0.17, "quench_ps": 13.8, "structure_from_learned_potential": {"lattice_angstrom": [[11.115, 0.0, 0.0], [0.0, 11.115, 0.0], [0.0, 0.0, 32.39]], "sites_fractional": [["Ga", 0.0499, 0.0027, 0.4362], ["Ga", 0.2349, 0.2377, 0.4337], ["Ga", 0.9414, 0.4613, 0.4371], ["Ga", 0.2547, 0.7464, 0.4174], ["Ga", 0.5241, 0.0286, 0.4308], ["Ga", 0.7481, 0.2332, 0.4243], ["Ga", 0.5222, 0.5133, 0.4262], ["Ga", 0.7276, 0.7354, 0.4298], ["P", 0.1142, 0.3755, 0.3946], ["As", 0.3774, 0.1326, 0.3875], ["P", 0.1297, 0.8765, 0.3836], ["As", 0.3845, 0.6185, 0.3809], ["P", 0.628, 0.3709, 0.3853], ["As", 0.8907, 0.1054, 0.3898], ["P", 0.6232, 0.8788, 0.389], ["As", 0.8735, 0.622, 0.3885], ["Ga", 0.0039, 0.2471, 0.3462], ["Ga", 0.2522, 0.0053, 0.3427], ["Ga", 0.002, 0.7458, 0.3434], ["Ga", 0.2375, 0.4927, 0.3446], ["Ga", 0.5051, 0.2512, 0.3428], ["Ga", 0.7502, 0.9975, 0.3448], ["Ga", 0.5086, 0.756, 0.3419], ["Ga", 0.7464, 0.5009, 0.3432], ["P", 0.125, 0.125, 0.3003], ["As", 0.375, 0.375, 0.3003], ["P", 0.125, 0.625, 0.3003], ["As", 0.375, 0.875, 0.3003], ["P", 0.625, 0.125, 0.3003], ["As", 0.875, 0.375, 0.3003], ["P", 0.625, 0.625, 0.3003], ["As", 0.875, 0.875, 0.3003], ["Ga", 0.0044, 0.0, 0.2574], ["Ga", 0.2456, 0.25, 0.2574], ["Ga", 0.0044, 0.5, 0.2574], ["Ga", 0.2456, 0.75, 0.2574], ["Ga", 0.5044, 0.0, 0.2574], ["Ga", 0.7456, 0.25, 0.2574], ["Ga", 0.5044, 0.5, 0.2574], ["Ga", 0.7456, 0.75, 0.2574], ["P", 0.125, 0.375, 0.2145], ["As", 0.375, 0.125, 0.2145], ["P", 0.125, 0.875, 0.2145], ["As", 0.375, 0.625, 0.2145], ["P", 0.625, 0.375, 0.2145], ["As", 0.875, 0.125, 0.2145], ["P", 0.625, 0.875, 0.2145], ["As", 0.875, 0.625, 0.2145], ["Ga", 0.0044, 0.25, 0.1716], ["Ga", 0.2456, 0.0, 0.1716], ["Ga", 0.0044, 0.75, 0.1716], ["Ga", 0.2456, 0.5, 0.1716], ["Ga", 0.5044, 0.25, 0.1716], ["Ga", 0.7456, 0.0, 0.1716], ["Ga", 0.5044, 0.75, 0.1716], ["Ga", 0.7456, 0.5, 0.1716], ["P", 0.125, 0.125, 0.1287], ["As", 0.375, 0.375, 0.1287], ["P", 0.125, 0.625, 0.1287], ["As", 0.375, 0.875, 0.1287], ["P", 0.625, 0.125, 0.1287], ["As", 0.875, 0.375, 0.1287], ["P", 0.625, 0.625, 0.1287], ["As", 0.875, 0.875, 0.1287], ["Ga", 0.0064, 0.9962, 0.0851], ["Ga", 0.2451, 0.2463, 0.0865], ["Ga", 0.9926, 0.5005, 0.0828], ["Ga", 0.2473, 0.7506, 0.089], ["Ga", 0.509, 0.0051, 0.082], ["Ga", 0.744, 0.2528, 0.0817], ["Ga", 0.5061, 0.5019, 0.0862], ["Ga", 0.7485, 0.7555, 0.0806], ["P", 0.1124, 0.3576, 0.0445], ["As", 0.3733, 0.133, 0.0397], ["P", 0.1319, 0.8666, 0.0451], ["As", 0.3876, 0.6429, 0.0468], ["P", 0.6097, 0.3842, 0.0359], ["As", 0.8852, 0.1245, 0.0393], ["P", 0.6369, 0.8929, 0.0351], ["As", 0.8714, 0.627, 0.0331], ["Ga", 0.0356, 0.2049, 0.991], ["Ga", 0.2618, 0.9799, 0.0016], ["Ga", 0.0503, 0.7218, 0.9979], ["Ga", 0.2442, 0.5037, 0.023], ["Ga", 0.4433, 0.2988, 0.9949], ["Ga", 0.7687, 0.0238, 0.9862], ["Ga", 0.4932, 0.7813, 0.9966], ["Ga", 0.6999, 0.5347, 0.9915], ["O", 0.8409, 0.0312, 0.8285], ["O", 0.6434, 0.8144, 0.6649], ["Sc", 0.4749, 0.7344, 0.6629], ["O", 0.0397, 0.5875, 0.6049], ["O", 0.8005, 0.0306, 0.5166], ["O", 0.8587, 0.3209, 0.4547], ["Sc", 0.6062, 0.1649, 0.621], ["Sc", 0.9485, 0.8052, 0.7166], ["Sc", 0.6172, 0.0644, 0.5159], ["O", 0.4483, 0.7785, 0.8128], ["O", 0.9894, 0.2316, 0.6701], ["O", 0.6481, 0.2547, 0.7926], ["O", 0.8329, 0.4917, 0.5576], ["Sc", 0.3878, 0.0605, 0.6746], ["Sc", 0.1858, 0.0652, 0.739], ["O", 0.4528, 0.262, 0.9393], ["O", 0.6563, 0.4083, 0.5077], ["Sc", 0.2999, 0.1146, 0.8472], ["O", 0.661, 0.0214, 0.8795], ["Sc", 0.0243, 0.2812, 0.768], ["O", 0.1377, 0.075, 0.972], ["O", 0.77, 0.1059, 0.7277], ["Sc", 0.7177, 0.1673, 0.8418], ["O", 0.3019, 0.9215, 0.714], ["O", 0.0715, 0.8021, 0.9507], ["Sc", 0.1642, 0.3012, 0.676], ["O", 0.8389, 0.4051, 0.6442], ["O", 0.0716, 0.9561, 0.7046], ["Sc", 0.0274, 0.26, 0.8795], ["O", 0.0982, 0.9044, 0.6179], ["Sc", 0.9545, 0.2924, 0.6028], ["O", 0.0873, 0.3385, 0.8207], ["O", 0.6199, 0.5625, 0.7589], ["O", 0.8484, 0.2644, 0.8699], ["O", 0.8013, 0.2424, 0.57], ["O", 0.8535, 0.6379, 0.7139], ["Sc", 0.9966, 0.0464, 0.656], ["O", 0.1248, 0.3995, 0.8962], ["Sc", 0.5458, 0.8919, 0.8554], ["O", 0.3355, 0.552, 0.8092], ["Sc", 0.879, 0.8654, 0.5147], ["O", 0.714, 0.7805, 0.8716], ["Sc", 0.8235, 0.0602, 0.5784], ["O", 0.0071, 0.7438, 0.5422], ["Sc", 0.1854, 0.3373, 0.5374], ["O", 0.0179, 0.1043, 0.7748], ["Sc", 0.1931, 0.8451, 0.6695], ["O", 0.8329, 0.867, 0.5776], ["O", 0.551, 0.5359, 0.87], ["Sc", 0.5468, 0.1165, 0.9182], ["Sc", 0.3634, 0.3185, 0.603], ["O", 0.2617, 0.6966, 0.5515], ["O", 0.2036, 0.1232, 0.6605], ["O", 0.0072, 0.3424, 0.5438], ["O", 0.4921, 0.1858, 0.5307], ["O", 0.2983, 0.7005, 0.6437], ["Sc", 0.4826, 0.3536, 0.5091], ["O", 0.5044, 0.7781, 0.6023], ["O", 0.2478, 0.7257, 0.4716], ["Sc", 0.2346, 0.4237, 0.8423], ["Sc", 0.8305, 0.3439, 0.5192], ["O", 0.4258, 0.0271, 0.8768], ["Sc", 0.8179, 0.26, 0.6892], ["O", 0.0947, 0.4704, 0.6789], ["O", 0.4276, 0.169, 0.6257], ["O", 0.355, 0.2922, 0.8505], ["Sc", 0.9364, 0.5572, 0.6662], ["O", 0.7866, 0.1219, 0.6436], ["Sc", 0.192, 0.5432, 0.6351], ["Sc", 0.9681, 0.7723, 0.6112], ["Sc", 0.3344, 0.0985, 0.5114], ["O", 0.2609, 0.1847, 0.5611], ["Sc", 0.4627, 0.638, 0.7731], ["Sc", 0.58, 0.1405, 0.746], ["Sc", 0.0432, 0.9564, 0.931], ["O", 0.0275, 0.9046, 0.4808], ["O", 0.8676, 0.3505, 0.7433], ["O", 0.6343, 0.6106, 0.45], ["Sc", 0.4114, 0.9231, 0.7657], ["O", 0.8845, 0.8996, 0.6601], ["O", 0.1699, 0.2516, 0.7348], ["Sc", 0.5214, 0.4187, 0.6725], ["O", 0.6385, 0.0375, 0.5793], ["Sc", 0.687, 0.7761, 0.6022], ["Sc", 0.2023, 0.0528, 0.5992], ["Sc", 0.8187, 0.9195, 0.8808], ["Sc", 0.7275, 0.9704, 0.6826], ["Sc", 0.8506, 0.9944, 0.7695], ["O", 0.9579, 0.2527, 0.9427], ["O", 0.4722, 0.9891, 0.4837], ["O", 0.3653, 0.4263, 0.5501], ["O", 0.3236, 0.4126, 0.9814], ["Sc", 0.6386, 0.6535, 0.9069], ["O", 0.1458, 0.5872, 0.9838], ["O", 0.8604, 0.963, 0.942], ["O", 0.383, 0.8912, 0.9756], ["O", 0.4015, 0.112, 0.7367], ["O", 0.154, 0.4995, 0.51], ["O", 0.6322, 0.3197, 0.7106], ["Sc", 0.7028, 0.3982, 0.7616], ["O", 0.2615, 0.9468, 0.5456], ["O", 0.4797, 0.7561, 0.7281], ["Sc", 0.7769, 0.2939, 0.9274], ["O", 0.0518, 0.7197, 0.6723], ["O", 0.9032, 0.5303, 0.4872], ["Sc", 0.0575, 0.9764, 0.8222], ["O", 0.654, 0.6353, 0.5632], ["O", 0.6384, 0.1388, 0.4533], ["O", 0.5997, 0.6641, 0.9696], ["O", 0.0072, 0.1137, 0.5959], ["O", 0.1296, 0.1092, 0.8683], ["O", 0.1762, 0.3654, 0.6057], ["O", 0.1696, 0.0989, 0.4569], ["O", 0.3442, 0.4081, 0.6595], ["O", 0.9825, 0.8696, 0.7766], ["Sc", 0.3086, 0.5758, 0.5096], ["O", 0.7706, 0.86, 0.7336], ["Sc", 0.2123, 0.4825, 0.9388], ["Sc", 0.3428, 0.8126, 0.5879], ["O", 0.4926, 0.7616, 0.8958], ["O", 0.3257, 0.5145, 0.8935], ["Sc", 0.1584, 0.8171, 0.5168], ["O", 0.7687, 0.7646, 0.484], ["O", 0.6882, 0.1477, 0.958], ["O", 0.9987, 0.9015, 0.8737], ["O", 0.425, 0.4872, 0.4705], ["O", 0.6175, 0.2579, 0.8854], ["O", 0.2478, 0.0031, 0.7981], ["Sc", 0.7211, 0.5848, 0.5092], ["Sc", 0.7193, 0.5036, 0.6042], ["O", 0.304, 0.2707, 0.4848], ["O", 0.3258, 0.9384, 0.6318], ["O", 0.5751, 0.3621, 0.6176], ["Sc", 0.4075, 0.6439, 0.8612], ["O", 0.8136, 0.655, 0.6262], ["O", 0.7278, 0.4683, 0.9394], ["Sc", 0.477, 0.3741, 0.8891], ["Sc", 0.0046, 0.5538, 0.5422], ["Sc", 0.6876, 0.698, 0.7154], ["O", 0.5776, 0.5847, 0.6685], ["O", 0.5715, 0.0688, 0.6792], ["O", 0.5614, 0.0001, 0.7884]]}, "structure_after_r2scan": {"lattice_angstrom": [[11.115, 0.0, 0.0], [0.0, 11.115, 0.0], [0.0, 0.0, 32.39]], "sites_fractional": [["Ga", 0.0498, 0.0034, 0.4373], ["Ga", 0.2373, 0.2371, 0.4344], ["Ga", 0.9355, 0.4614, 0.4377], ["Ga", 0.2542, 0.7438, 0.4194], ["Ga", 0.5189, 0.0318, 0.4313], ["Ga", 0.7434, 0.2324, 0.4247], ["Ga", 0.5166, 0.5112, 0.4294], ["Ga", 0.7236, 0.735, 0.4292], ["P", 0.1119, 0.3737, 0.3958], ["As", 0.375, 0.1333, 0.387], ["P", 0.1302, 0.8758, 0.3849], ["As", 0.3829, 0.6164, 0.3823], ["P", 0.6244, 0.3716, 0.3864], ["As", 0.889, 0.1052, 0.3909], ["P", 0.6197, 0.8803, 0.3896], ["As", 0.8714, 0.6221, 0.3887], ["Ga", 0.003, 0.2459, 0.3466], ["Ga", 0.2506, 0.0036, 0.3427], ["Ga", 0.0019, 0.7456, 0.3438], ["Ga", 0.2358, 0.4916, 0.3453], ["Ga", 0.5051, 0.2517, 0.3427], ["Ga", 0.7489, 0.9971, 0.3451], ["Ga", 0.5068, 0.7545, 0.3427], ["Ga", 0.7444, 0.5001, 0.3436], ["P", 0.125, 0.125, 0.3003], ["As", 0.375, 0.375, 0.3003], ["P", 0.125, 0.625, 0.3003], ["As", 0.375, 0.875, 0.3003], ["P", 0.625, 0.125, 0.3003], ["As", 0.875, 0.375, 0.3003], ["P", 0.625, 0.625, 0.3003], ["As", 0.875, 0.875, 0.3003], ["Ga", 0.0044, 0.0, 0.2574], ["Ga", 0.2456, 0.25, 0.2574], ["Ga", 0.0044, 0.5, 0.2574], ["Ga", 0.2456, 0.75, 0.2574], ["Ga", 0.5044, 0.0, 0.2574], ["Ga", 0.7456, 0.25, 0.2574], ["Ga", 0.5044, 0.5, 0.2574], ["Ga", 0.7456, 0.75, 0.2574], ["P", 0.125, 0.375, 0.2145], ["As", 0.375, 0.125, 0.2145], ["P", 0.125, 0.875, 0.2145], ["As", 0.375, 0.625, 0.2145], ["P", 0.625, 0.375, 0.2145], ["As", 0.875, 0.125, 0.2145], ["P", 0.625, 0.875, 0.2145], ["As", 0.875, 0.625, 0.2145], ["Ga", 0.0044, 0.25, 0.1716], ["Ga", 0.2456, 0.0, 0.1716], ["Ga", 0.0044, 0.75, 0.1716], ["Ga", 0.2456, 0.5, 0.1716], ["Ga", 0.5044, 0.25, 0.1716], ["Ga", 0.7456, 0.0, 0.1716], ["Ga", 0.5044, 0.75, 0.1716], ["Ga", 0.7456, 0.5, 0.1716], ["P", 0.125, 0.125, 0.1287], ["As", 0.375, 0.375, 0.1287], ["P", 0.125, 0.625, 0.1287], ["As", 0.375, 0.875, 0.1287], ["P", 0.625, 0.125, 0.1287], ["As", 0.875, 0.375, 0.1287], ["P", 0.625, 0.625, 0.1287], ["As", 0.875, 0.875, 0.1287], ["Ga", 0.0051, 0.9973, 0.0852], ["Ga", 0.243, 0.2473, 0.0864], ["Ga", 0.9913, 0.5017, 0.0826], ["Ga", 0.2455, 0.7518, 0.0892], ["Ga", 0.508, 0.0059, 0.0822], ["Ga", 0.7422, 0.2533, 0.0818], ["Ga", 0.5054, 0.5028, 0.0863], ["Ga", 0.7479, 0.7548, 0.0806], ["P", 0.1093, 0.358, 0.0445], ["As", 0.3699, 0.1317, 0.0403], ["P", 0.129, 0.8671, 0.0455], ["As", 0.3851, 0.6435, 0.0472], ["P", 0.6081, 0.383, 0.0369], ["As", 0.882, 0.1239, 0.0399], ["P", 0.6354, 0.8924, 0.0361], ["As", 0.871, 0.6279, 0.0328], ["Ga", 0.0309, 0.2025, 0.9912], ["Ga", 0.2564, 0.9798, 0.0014], ["Ga", 0.05, 0.7255, 0.9968], ["Ga", 0.2399, 0.5067, 0.0234], ["Ga", 0.4393, 0.2997, 0.997], ["Ga", 0.7656, 0.0223, 0.9868], ["Ga", 0.49, 0.7809, 0.9981], ["Ga", 0.6982, 0.5329, 0.9926], ["O", 0.8029, 0.0207, 0.8253], ["O", 0.6296, 0.8137, 0.6668], ["Sc", 0.4683, 0.7228, 0.6641], ["O", 0.0317, 0.5948, 0.6063], ["O", 0.7962, 0.0309, 0.5159], ["O", 0.852, 0.3219, 0.4552], ["Sc", 0.6121, 0.2003, 0.6002], ["Sc", 0.9322, 0.8056, 0.7162], ["Sc", 0.6128, 0.0625, 0.5161], ["O", 0.4408, 0.7689, 0.8148], ["O", 0.977, 0.2391, 0.6658], ["O", 0.6332, 0.2553, 0.7937], ["O", 0.8285, 0.4923, 0.5588], ["Sc", 0.3841, 0.0782, 0.6751], ["Sc", 0.1831, 0.0733, 0.7438], ["O", 0.4437, 0.2603, 0.9417], ["O", 0.6476, 0.4165, 0.5086], ["Sc", 0.2952, 0.1024, 0.8506], ["O", 0.6446, 0.0174, 0.883], ["Sc", 0.9998, 0.2757, 0.7712], ["O", 0.1304, 0.0729, 0.9728], ["O", 0.8154, 0.1013, 0.7189], ["Sc", 0.6985, 0.1628, 0.8427], ["O", 0.2949, 0.9362, 0.7167], ["O", 0.0726, 0.81, 0.9505], ["Sc", 0.1431, 0.3107, 0.6769], ["O", 0.839, 0.4155, 0.6438], ["O", 0.0705, 0.9823, 0.703], ["Sc", 0.019, 0.2485, 0.88], ["O", 0.0851, 0.909, 0.6205], ["Sc", 0.9494, 0.3007, 0.6019], ["O", 0.0752, 0.3316, 0.8228], ["O", 0.6166, 0.5652, 0.7622], ["O", 0.8384, 0.249, 0.8705], ["O", 0.7821, 0.2401, 0.5687], ["O", 0.8454, 0.6421, 0.7146], ["Sc", 0.965, 0.0515, 0.6598], ["O", 0.1192, 0.3844, 0.8983], ["Sc", 0.5276, 0.886, 0.8606], ["O", 0.3291, 0.5404, 0.8109], ["Sc", 0.8753, 0.866, 0.5141], ["O", 0.6957, 0.7791, 0.8745], ["Sc", 0.818, 0.0568, 0.5774], ["O", 0.9992, 0.7422, 0.5421], ["Sc", 0.174, 0.337, 0.5364], ["O", 0.0125, 0.1008, 0.7837], ["Sc", 0.1835, 0.8569, 0.6717], ["O", 0.8336, 0.8715, 0.5775], ["O", 0.5401, 0.5291, 0.8727], ["Sc", 0.5364, 0.112, 0.9226], ["Sc", 0.3265, 0.2958, 0.607], ["O", 0.2545, 0.6962, 0.5555], ["O", 0.2291, 0.1715, 0.6471], ["O", 0.9953, 0.3356, 0.5409], ["O", 0.5111, 0.1952, 0.5417], ["O", 0.2874, 0.7119, 0.6455], ["Sc", 0.4757, 0.3552, 0.5138], ["O", 0.4928, 0.7788, 0.6044], ["O", 0.2461, 0.722, 0.4737], ["Sc", 0.2246, 0.4128, 0.8437], ["Sc", 0.819, 0.3473, 0.5185], ["O", 0.4116, 0.0189, 0.8845], ["Sc", 0.8014, 0.2643, 0.6868], ["O", 0.0955, 0.4843, 0.6791], ["O", 0.4655, 0.2096, 0.6384], ["O", 0.3455, 0.2806, 0.852], ["Sc", 0.9343, 0.5635, 0.6664], ["O", 0.751, 0.1298, 0.6421], ["Sc", 0.1916, 0.5478, 0.6325], ["Sc", 0.9598, 0.7753, 0.6116], ["Sc", 0.3135, 0.0901, 0.5096], ["O", 0.2523, 0.1809, 0.5604], ["Sc", 0.4548, 0.6262, 0.775], ["Sc", 0.5258, 0.1523, 0.7522], ["Sc", 0.0356, 0.9614, 0.9285], ["O", 0.0267, 0.9061, 0.4821], ["O", 0.8519, 0.3501, 0.7434], ["O", 0.6289, 0.6129, 0.4504], ["Sc", 0.4025, 0.9009, 0.7666], ["O", 0.8664, 0.9025, 0.6619], ["O", 0.1344, 0.2511, 0.7342], ["Sc", 0.5133, 0.4006, 0.6651], ["O", 0.6348, 0.0204, 0.5778], ["Sc", 0.6769, 0.7941, 0.6022], ["Sc", 0.1776, 0.054, 0.5983], ["Sc", 0.8025, 0.9183, 0.8802], ["Sc", 0.7064, 0.9763, 0.6856], ["Sc", 0.8525, 0.9968, 0.7684], ["O", 0.9485, 0.2448, 0.9433], ["O", 0.4602, 0.0003, 0.4849], ["O", 0.3485, 0.4191, 0.5538], ["O", 0.3218, 0.4145, 0.9831], ["Sc", 0.6272, 0.6477, 0.9091], ["O", 0.1419, 0.5879, 0.9834], ["O", 0.8532, 0.9644, 0.9415], ["O", 0.3834, 0.8947, 0.9777], ["O", 0.3574, 0.1595, 0.7328], ["O", 0.1464, 0.5009, 0.5117], ["O", 0.6195, 0.3175, 0.7102], ["Sc", 0.6882, 0.3958, 0.7606], ["O", 0.2458, 0.9465, 0.5462], ["O", 0.463, 0.7471, 0.7303], ["Sc", 0.7681, 0.2884, 0.9278], ["O", 0.0436, 0.7311, 0.6747], ["O", 0.8942, 0.5299, 0.4879], ["Sc", 0.06, 0.9625, 0.8221], ["O", 0.6571, 0.6537, 0.5632], ["O", 0.632, 0.1408, 0.4543], ["O", 0.5975, 0.6627, 0.972], ["O", 0.9913, 0.1152, 0.5975], ["O", 0.1239, 0.0947, 0.8728], ["O", 0.1451, 0.3679, 0.6035], ["O", 0.1705, 0.099, 0.4601], ["O", 0.3321, 0.4229, 0.6529], ["O", 0.9815, 0.8675, 0.7745], ["Sc", 0.3033, 0.5745, 0.5134], ["O", 0.7554, 0.8637, 0.736], ["Sc", 0.2036, 0.4724, 0.9404], ["Sc", 0.3317, 0.819, 0.5914], ["O", 0.4759, 0.7523, 0.8991], ["O", 0.3142, 0.504, 0.8944], ["Sc", 0.1517, 0.8112, 0.5177], ["O", 0.7651, 0.7668, 0.4833], ["O", 0.681, 0.1465, 0.9606], ["O", 0.9819, 0.8984, 0.8721], ["O", 0.4209, 0.4898, 0.4747], ["O", 0.6077, 0.2531, 0.8882], ["O", 0.2404, 0.9919, 0.8008], ["Sc", 0.7155, 0.591, 0.5092], ["Sc", 0.7184, 0.5213, 0.6053], ["O", 0.3091, 0.2667, 0.486], ["O", 0.3108, 0.9567, 0.6327], ["O", 0.5956, 0.3855, 0.6119], ["Sc", 0.3963, 0.6342, 0.863], ["O", 0.8083, 0.67, 0.6287], ["O", 0.7213, 0.4645, 0.9406], ["Sc", 0.4667, 0.3665, 0.8904], ["Sc", 0.9961, 0.5552, 0.5429], ["Sc", 0.6777, 0.6966, 0.7167], ["O", 0.5681, 0.5752, 0.6717], ["O", 0.5445, 0.0402, 0.7045], ["O", 0.5065, 0.0172, 0.7954]]}, "definitions": "The barrier for holes is the channel's valence edge less the insulator's, and that for electrons is the insulator's conduction edge less the channel's. By our own rule, the glass's valence edge passes over one filled level for every 20 anions, which in oxides usually puts it 0.2 to 0.7 eV under the highest, and with nitrogen can put it further. Its conduction edge passes over up to as many empty levels that are spread over fewer than ten atoms.", "run_times": ["r²SCAN and HSE06 on the channel's crystal in our DFT code (8 atoms): 49 s on 16 vCPUs (AMD EPYC).", "melt, quench and vibrations of the glass with PET-MAD, 6 runs (105 atoms): 959 to 2,937 s each on 4 vCPUs (AMD EPYC, Intel Xeon).", "r²SCAN relaxation of the glass in our DFT code, 6 runs (105 atoms): 75 to 466 s each on 16 vCPUs (AMD EPYC, Intel Xeon).", "levels of the glass in our DFT code, once with HSE06 and twice with dielectric-dependent PBE0, 6 runs (105 atoms): 253 to 497 s each on 16 vCPUs (AMD EPYC).", "melt and quench of the insulator on the channel with PET-MAD, 10 runs (230 atoms): 582 to 1,174 s each on 16 vCPUs (AMD EPYC, Intel Xeon).", "r²SCAN relaxation of the stack in our DFT code, 10 runs (230 atoms): 200 to 709 s each on 16 vCPUs (AMD EPYC, Intel Xeon)."]}